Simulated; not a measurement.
{"formula": "RbLa2Ti2TaO10", "space_group": "P4mm", "property": "spin–orbit splittings at the band edges", "method": {"name": "r²SCAN with spin–orbit coupling", "program": "dft", "known_error": "In our tests on 11 semiconductors with no atom heavier than tellurium, r²SCAN's split-off energies were typically 5% under the measured ones (in Carrier and Wei, arXiv:cond-mat/0403409), while its gaps are usually too narrow, and its spin splittings have had only one test against measurement (Sakano et al., arXiv:1205.3005)."}, "notes": ["The bands, and so the gap, were made self-consistent with spin–orbit coupling, with no atom moved.", "The remaining notes are on the crystal's structure and ground state.", "The gap in r²SCAN is typically 20 to 30% too narrow, by our tests."], "structure": {"cell": {"a": 3.849, "c": 15.349}, "sites": [["Rb", "1a", 0, 0, 0], ["La", "1a", 0, 0, 0.3339], ["La", "1a", 0, 0, 0.6207], ["Ti", "1b", 0.5, 0.5, 0.1988], ["Ti", "1b", 0.5, 0.5, 0.4884], ["Ta", "1b", 0.5, 0.5, 0.7742], ["O", "1b", 0.5, 0.5, 0.0896], ["O", "1b", 0.5, 0.5, 0.3679], ["O", "1b", 0.5, 0.5, 0.6212], ["O", "1b", 0.5, 0.5, 0.8896], ["O", "2c", 0.5, 0, 0.2361], ["O", "2c", 0.5, 0, 0.499], ["O", "2c", 0.5, 0, 0.743]], "relaxed_in": "r²SCAN", "starting_structure": "a calculated one from the Materials Project"}, "values": {"r²SCAN_gap_without_the_coupling_eV": 2.63, "r²SCAN_gap_with_the_coupling_eV": 2.63, "valence_top_at": "A", "conduction_bottom_at": "Γ", "valence_spin_splitting_meV": 0, "valence_spin_splitting_coefficient_α_eV_Å": "under 0.05", "conduction_spin_splitting_meV": 0, "conduction_spin_splitting_coefficient_α_eV_Å": "under 0.05"}, "ground_state": {"method": "r²SCAN", "program": "dft", "energy_above_hull_meV_per_atom": 24, "magnetic_order": "none"}, "notes_on_the_results": {"notes": ["Without the coupling, neither edge is a threefold level that lies clear of the other bands, so no split-off energy is given.", "Spins at the valence edge: the band's two branches lie within 1 meV of each other. Near A they have no splitting that is linear in k, or one with a coefficient under 0.05 eV Å.", "Spins at the conduction edge: the band's two branches lie within 1 meV of each other. Near Γ they have no splitting that is linear in k, or one with a coefficient under 0.05 eV Å. The fit gives about 0.009, which is too small to be resolved here.", "The remaining notes are on the crystal's structure and ground state.", "The crystal's relaxation began in space group Cm with 16 atoms in the primitive cell, and ended within 0.03 Å of the higher symmetry of space group P4mm."]}, "run_times": {"this_property": ["r²SCAN+SOC single point with band energies (16 atoms, 36 k-points, with a search for the band edges over many further k-points): 77 s on 16 vCPUs (Intel Xeon)."]}}